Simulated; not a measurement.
{"formula": "Tl4Sc3PaTe8", "space_group": "R-3m", "property": "Bader charges", "method": {"name": "r²SCAN+rVV10, with Bader's analysis of the density", "program": "our DFT code", "known_error": "In our tests on over 100 crystals, our DFT code's and VASP's mean charges of an element differed by 0.01 e in the median, and by about 0.3 e at most, in perchlorates, where our DFT code's match a calculation with all the electrons."}, "notes": ["A Bader charge is not an oxidation state: in a salt it's usually smaller, and in an alloy it also counts how the atoms share the space.", "Our own script averages the atoms' charges, and gives any maximum of the density on a bond between two like atoms of a non-metal or metalloid to those atoms.", "Electrons between the atoms, as in an electride, count as an atom's unless the density has a maximum there.", "The values leave out spin–orbit coupling.", "The remaining notes are on the crystal's structure and ground state.", "Few compounds of Pa have been made, so a missing competing phase is likelier than usual.", "A partly filled 5f shell has several states in r²SCAN, and a calculation can end in one that is up to 0.1 eV per atom above the lowest, with another gap and another ranking of the magnetic orders. In our tests, r²SCAN's volumes for metals with moments on uranium, plutonium or americium ran from 6% too small to 15% too large.", "The ground state's moments on protactinium are the spins alone, without the orbital moments that spin–orbit coupling brings. The real moments on protactinium, and their order, may be quite different, and in many such metals they vanish.", "DFT can miss strong correlation in the 5f bands of protactinium, so the real states at the Fermi level may be quite different.", "r²SCAN+rVV10 can give a metal moments that are too large, or that the real one lacks, and can choose the wrong order."], "caution": "The crystal's structure or ground state is in some doubt; see the notes after the results.", "structure": {"cell": {"a": 8.532, "c": 24.425}, "sites": [["Tl", "3a", 0, 0, 0], ["Tl", "9e", 0.5, 0, 0], ["Sc", "9d", 0.5, 0, 0.5], ["Pa", "3b", 0, 0, 0.5], ["Te", "6c", 0, 0, 0.2341], ["Te", "18h", 0.1605, 0.8395, 0.0962]], "relaxed_in": "r²SCAN+rVV10", "starting_structure": "a calculated one from the Alexandria database"}, "values": {"mean_charges_e": {"Tl": 0.49, "Sc": 1.66, "Pa": 1.8, "Te": -1.09}, "mean_basin_volumes_Å3": {"Tl": 31.3, "Sc": 12.4, "Pa": 23.4, "Te": 40.9}}, "ground_state": {"method": "r²SCAN+rVV10", "program": "our DFT code", "energy_above_hull_meV_per_atom": 27, "magnetic_order": "antiferromagnetic", "kind_of_order_is_decided_in_this_method": false}, "notes_on_the_results": {"notes": ["The remaining notes are on the crystal's structure and ground state.", "The magnetic order is undecided, since the lowest states are too close to rank with confidence.", "A distortion to a lower symmetry strains the crystal by up to 0.4%, which is averaged out in the structure that is given.", "Spin–orbit coupling takes the ground state's density of states at the Fermi level from 0.22 to 0.31 per eV per atom."]}, "run_times": {"this_property": ["Our DFT code, r²SCAN+rVV10 single point with Bader charges (32 atoms, 200 k-points, spin-polarised): 16 min on 16 vCPUs (Intel Xeon)."]}}